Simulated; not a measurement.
{"formula": "Cd0.5Zn0.5SnAs2", "space_group": "I-42d", "property": "random alloy", "of": {"alloy": "Cd1-xZnxSnAs2", "x": 0.5}, "method": {"name": "r²SCAN+rVV10 on a special quasirandom cell of 80 atoms, at 0 K and without the entropy of mixing; the gap is HSE06's without spin–orbit coupling, self-consistent on one k-point, plus what a dense mesh adds in the end members, and with degenerate band edges averaged", "program": "The DFT code, and icet 4.0 for the arrangement", "known_error": "In our tests on 14 alloys of tetrahedral semiconductors, the gap (with spin–orbit coupling, where that was calculated) was on average 0.2 eV narrower than the measured one (mostly at low temperature); outside the nitrides the bowing was on average 0.1 eV off, and usually too small; and six alloys' interaction parameters lay on average 0.03 eV from those fitted to phase diagrams, usually above."}, "notes": ["The distances are means over each shared site's 4 nearest atoms."], "structure": {"cell": {"a": 5.969, "c": 11.869}, "sites": [[{"Cd": 0.5, "Zn": 0.5}, "4a", 0, 0, 0], ["Sn", "4b", 0, 0, 0.5], ["As", "8d", 0.2401, 0.25, 0.125]], "relaxed_in": "r²SCAN+rVV10", "starting_structure": "one between the relaxed CdSnAs2 and ZnSnAs2, both begun in the structure of CdSnAs2, which is a calculated one from the Materials Project"}, "values": {"band_gap_eV": 0.49, "band_gap_with_spin_orbit_eV": 0.41, "gap_type": "direct", "valence_top_at": "Γ", "conduction_bottom_at": "Γ", "bowing_at_this_x_eV": 0.1, "end_members_gaps_in_this_structure_eV": {"CdSnAs2": 0.27, "ZnSnAs2": 0.76}, "mixing_energy_meV_per_atom": 5.8, "interaction_parameter_eV_per_shared_site": 0.093, "formation_energy_eV_per_atom": -0.209, "density_g_per_cm3": 5.61, "volume_Å3_per_atom": 26.43, "volume_above_vegards_law_percent": 0.0, "mean_nearest_neighbour_distances_Å": {"Cd–As": 2.63, "Zn–As": 2.47}}, "ground_state": {"method": "r²SCAN+rVV10", "program": "dft", "energy_above_hull_meV_per_atom": 6}, "notes_on_the_results": {"notes": ["The gap with spin–orbit coupling is HSE06's, less the 0.08 eV that the coupling takes from r²SCAN+rVV10's gap in this cell.", "The structure is the supercell's average, in CdSnAs2's symmetry, and the atoms lie up to 0.19 Å from its sites. A learned potential took the relaxation's first steps, and DFT finished it.", "The formation energy is relative to hcp Cd, hcp Zn, grey Sn and grey As."]}, "run_times": {"this_property": ["r²SCAN+rVV10 single point, 4 runs (8 atoms): from 13 s (36 k-points, spin-polarised) to 29 s (432 k-points) on 4 vCPUs (Intel Xeon), summing to 80 s.", "r²SCAN+rVV10 relaxation (8 atoms, 75 k-points, 5 steps): 15 s on 4 vCPUs (Intel Xeon).", "r²SCAN+rVV10 relaxation (8 atoms, 200 k-points, 3 steps): 16 s on 16 vCPUs (Intel Xeon).", "r²SCAN+rVV10 single point with band energies, 2 runs (8 atoms, 200 k-points): 14 s (bands at 112 k-points) and 22 s (bands at 301 k-points) on 16 vCPUs (Intel Xeon).", "r²SCAN+rVV10 single point with band energies, 5 runs: from 5 s (8 atoms, 10 k-points, bands at 4 k-points) to 4.7 min (80 atoms, 1 k-point, bands at 5 k-points) on 4 vCPUs (Intel Xeon), summing to 5.3 min.", "r²SCAN+rVV10 single point with density of states (8 atoms, 75 k-points, 600-point k-mesh for the density of states): 29 s on 4 vCPUs (Intel Xeon).", "r²SCAN+rVV10+SOC single point with density of states (8 atoms, 75 k-points, 600-point k-mesh for the density of states): 40 s on 16 vCPUs (AMD EPYC).", "r²SCAN+rVV10+SOC single point with band energies, 2 runs: 23 s (8 atoms, 75 k-points, bands at 9 k-points) and 2.5 min (80 atoms, 1 k-point, bands at 1 k-point) on 16 vCPUs (Intel Xeon).", "r²SCAN+rVV10+SOC single point with band energies, 2 runs (8 atoms, 10 k-points, bands at 4 k-points): 12 to 22 s each on 4 vCPUs (Intel Xeon).", "The learned potential PET-MAD, first guess at the structure, which DFT may not use (8 atoms): 13 s on 4 vCPUs (AMD EPYC).", "r²SCAN+rVV10 single point, 9 runs (8 atoms): from 6 s (75 k-points, light settings) to 16 s (80 k-points) on 4 vCPUs (AMD EPYC), summing to 1.8 min.", "r²SCAN+rVV10 relaxation, 2 runs (8 atoms, 5 steps): 11 s (75 k-points) and 13 s (5×5×5 k-mesh) on 4 vCPUs (AMD EPYC).", "r²SCAN+rVV10 relaxation (80 atoms, 2×2×2 k-mesh, 4 steps): 2.1 min on 16 vCPUs (AMD EPYC).", "r²SCAN+rVV10 single point with band energies, 2 runs (8 atoms, 147 k-points): 8 s (bands at 3 k-points) and 20 s (bands at 70 k-points) on 4 vCPUs (AMD EPYC).", "The learned potential PET-MAD, relaxations of the shaken end members, with the choice of their supercell (80 atoms): 66 s on 4 vCPUs (AMD EPYC).", "HSE06 single point with band energies, 4 runs (8 atoms, bands at 4 k-points): from 79 s (75 k-points) to 2.1 min (10 k-points) on 4 vCPUs (Intel Xeon), summing to 7.3 min.", "icet and the learned potential PET-MAD, search for a special quasirandom structure, and its relaxation to start DFT from (80 atoms): 1.8 min on 4 vCPUs (AMD EPYC).", "HSE06 single point with unfolded bands (80 atoms, 1 k-point, bands at 1 k-point): 17 min on 32 vCPUs (AMD EPYC).", "HSE06 single point with unfolded bands (80 atoms, 1 k-point, bands at 1 k-point): 9.3 min on 60 vCPUs (Intel Xeon).", "Together these used 22 vCPU-hours.", "Of these, the runs added for a random alloy's supercell (methods run: r²SCAN+rVV10, a learned potential, HSE06, r²SCAN+rVV10+SOC) used 21 vCPU-hours.", "A calculation may also rest on runs that weren't added for it.", "Its runs, timed or not, include those on its pure end members."]}}